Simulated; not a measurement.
{"formula": "Sr5Pu3O12", "space_group": "P-62m", "property": "magnetic ground state among collinear orders", "method": {"name": "r²SCAN", "program": "dft", "known_error": "On compounds of Ce, Yb and the actinides in our tests, it told rightly whether a magnet has a net moment or is an antiferromagnet in 29 of 41, and gave moments to 30 of 43 that have no magnetic order."}, "notes": ["The moments are spins alone, and a site's is that within a sphere whose radius is about 0.4 of its atom's shortest bond.", "A label such as O1 counts that element's sites, in the structure's order.", "The values with spin–orbit coupling rest on a further run, with no atom moved and the spins started along c. All the others leave it out. A small change in an actinide's spin doesn't show that the coupling matters little.", "The polarisation is averaged over about 0.1 eV.", "A partly filled 5f shell has several states in r²SCAN, and a calculation can end in one that is up to 0.1 eV per atom above the lowest, with another gap and another ranking of the magnetic orders.", "The moments on plutonium are the spins alone, without the orbital moment, which opposes the spin and is usually as large or larger. The real moments on plutonium, and their order, may be quite different, or they may vanish.", "r²SCAN can give a metal moments that are too large, or that the real one lacks, and can choose the wrong order."], "caution": "Some of these results are doubtful; see the notes after them.", "structure": {"cell": {"a": 10.118, "c": 3.548}, "sites": [["Sr", "2c", "1/3", "2/3", 0], ["Sr", "3f", 0.2828, 0, 0], ["Pu", "3g", 0.6578, 0, 0.5], ["O", "3f", 0.5265, 0, 0], ["O", "3f", 0.7935, 0, 0], ["O", "6k", 0.2085, 0.4458, 0.5]], "relaxed_in": "r²SCAN", "starting_structure": "a guess, made by putting other elements into another crystal's structure, and relaxing or resizing it with learned potentials"}, "values": {"magnetic_order": "ferromagnetic", "kind_of_order_is_decided_in_this_method": false, "net_moment_μB_per_formula_unit": 10.0, "magnetisation_T": 0.37, "site_moments_μB": {"Pu": [3.18, 2.72], "O1": [-0.03, -0.08], "O2": [-0.04, -0.08], "O3": -0.07}, "spin_polarisation_at_fermi_level_percent": 100, "whole_band_gap_of_the_insulating_spin_eV": 2.65, "with_spin_orbit": {"sizes_of_spin_moments_μB": {"Pu": {"from": 2.55, "to": 2.96}}, "net_spin_moment_μB_per_formula_unit": 9.53}, "without_it_on_the_same_k_points": {"sizes_of_spin_moments_μB": {"Pu": {"from": 2.72, "to": 3.19}}, "net_spin_moment_μB_per_formula_unit": 10.0}, "list_of_orders_from_another_structure_or_filling": [{"order": "spins opposed in none of the Pu–Pu pairs at 3.53 Å, 1/3 at 5.78 Å and 2/3 at 5.99 Å", "energy_meV_per_magnetic_atom": -12.9}, {"order": "spins opposed in none of the Pu–Pu pairs at 3.53 Å, 2/3 at 5.78 Å and 2/3 at 5.99 Å", "energy_meV_per_magnetic_atom": -8.0}, {"order": "parallel spins", "energy_meV_per_magnetic_atom": 0}, {"order": "spins opposed in none of the Pu–Pu pairs at 3.53 Å, 2/3 at 5.78 Å and none at 5.99 Å", "energy_meV_per_magnetic_atom": 1.7}, {"order": "spins opposed in all of the Pu–Pu pairs at 3.53 Å, 2/3 at 5.78 Å and 2/3 at 5.99 Å", "energy_meV_per_magnetic_atom": 34}]}, "ground_state": {"method": "r²SCAN", "program": "dft", "energy_above_hull_meV_per_atom": 1}, "notes_on_the_results": {"notes": ["By their coarse meshes of k-points, the list's energies can be several meV off.", "The runs in the list of orders had another structure, spin state or filling of the orbitals than the ground state, so their energies don't measure the coupling of its spins.", "The magnetic order is undecided, since the lowest states are too close to rank with confidence. One of them has a net moment of 3.0 μB per formula unit, and the values are for another.", "This is the lowest state found from eight collinear starts. The list's distances and energies, per Pu, are from rougher runs with fewer k-points, on the structure to which parallel spins first relaxed. With the two compared states relaxed and with the full k-points, the best other state (spins opposed in none of the pairs at 3.53 Å, 2/3 at 5.78 Å and 2/3 at 5.99 Å) lies 1.8 meV per Pu higher. The best other state turns over less often than the simplest orders do, as with two layers up and two down, or unevenly, as with one spin in four. Against parallel spins, the lowest of the simplest lies at +124 meV per Pu with the full k-points. The list leaves out further states, from +55 up.", "Parallel spins gain 63 meV per Pu by a distortion that changes the crystal's symmetry, to which an opposed order led, and the comparison allows for that. Much of that gain may come from another filling of the f orbitals, and not from the atoms' moves.", "A distortion to a lower symmetry strains the crystal by up to 0.4% and shifts atoms by up to 0.06 Å, which is averaged out in the structure that is given. Before that averaging, 2/3 of Pu has 6 O (2 at 2.12, 2 at 2.22 and 2 at 2.25 Å) and 1/3 has 6 O (2 at 2.03, 2 at 2.20 and 2 at 2.24 Å).", "It is a half-metal, with its gap in the minority spin. r²SCAN puts the filled 5f levels of plutonium too high and the empty ones too low, which can close a gap, and then makes its magnetic order and spin polarisation unreliable. Such salts are usually insulators, so the real crystal may well have a gap.", "Spin–orbit coupling takes the ground state's density of states at the Fermi level from 0.11 to 0.38 per eV per atom."]}}